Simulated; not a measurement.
{"material": "amorphous SiO₂/largely crystalline HfO₂ with an oxide layer of 50% Ga and 50% Ti", "family": "dipole layers between amorphous silica and largely crystalline hafnia", "design": {"dopant": "Ga", "codopant": "Ti", "share": 50}, "added_cations_1e14_per_cm2": {"Ga": 3.63, "Ti": 3.63}, "method": "Learned potentials made this structure. NEP89 quenched the two films, and PET-MAD relaxed them, and then, with every mass set to 25 u, melted the middle of the stack at 5000 K, held it at 3200 K for 4.5 ps, cooled it to 1400 K in 9 ps and then to 100 K, and relaxed it. r²SCAN at 500 eV (PAW, Γ point, dipole correction) then relaxed it for up to 12 steps, towards 0.12 eV/Å. Atoms tagged 0 stayed where the potentials put them, and those tagged 2 moved as one body. The undoped stacks' and crystalline oxides' values were calculated beforehand in the DFT code, with the same PAW files. A threshold shift is the vacuum step of a blank, which is the same stack with a layer of HfO₂, less this stack's.", "check_against_measurements": "This method missed its check: for six elements, differences between mean shifts were 0.32 V off, where 0.25 was allowed and predicting no change gives 0.44. That supports a large change's direction, and not its size. The other quantities are unchecked. No measured shift was compared for Ga. Measured with Ti alone, in other stacks: about +0.25 V for 1 nm of its oxide (Maeng et al., Applied Physics Letters 96, 082905, 2010).", "limits": "There is no silicon channel, gate metal or fixed charge, and the layer was put at the interface by hand. The potentials have no explicit long-range electrostatics. PET-MAD's energies favour large dipoles more than r²SCAN's do, so it probably exaggerates differences between layers. The slab's free faces can set its gap. The melt's height is fixed by an assumed volume for each oxide, which the added thickness mostly repeats.", "note": "This is one small glass. Its step scatters from glass to glass by 0.6 to 1.2 V, depending on the layer, so only the mean of many is a prediction. A state's shares are as the DFT code divides it among the atoms, and another division would give other shares.", "zero_of_the_shifts": "The blank only adds HfO₂ to HfO₂, which should shift nothing, yet its vacuum step lies 0.26 ± 0.05 V from that of the stack with no layer, for an unknown cause. So the zero of these shifts is unsure by about that much, and those from the blank were mostly more negative than the measured ones.", "threshold_shift_of_all_cells_V": {"mean": 0.102, "standard_error": 0.063, "cells": 127, "mean_from_the_stack_with_no_layer": 0.364}, "r2SCAN": {"vacuum_step_hafnia_less_silica_eV": -1.772, "slab_gap_eV": 3.196, "highest_filled_state_shares": {"Si": 0.01, "O": 0.94, "Hf": 0.04, "Ti": 0.01, "Ga": 0.0}, "lowest_empty_state_shares": {"Si": 0.0, "O": 0.2, "Hf": 0.03, "Ti": 0.75, "Ga": 0.01}, "threshold_shift_V": -0.06, "largest_force_left_eV_per_angstrom": 0.107, "dopants": {"Ga": {"effective_coordination_number": 3.87, "oxygen_bond_angstrom": 1.843, "share_of_its_oxygens_on_Si": 0.43, "share_of_its_oxygens_on_Hf": 0.57}, "Ti": {"effective_coordination_number": 4.75, "oxygen_bond_angstrom": 1.894, "share_of_its_oxygens_on_Si": 0.35, "share_of_its_oxygens_on_Hf": 0.47}}, "Si_O_Si_bridges": 41, "oxygens_on_one_Si": 14, "O_O_bonds": 0}, "structure_from_the_learned_potentials": {"cell_angstrom": [10.5, 10.5, 29.0], "elements": "Si O O O O Si O Si O O O O O O O O Si O O O O Si Si O Si Si Si Si O O O O O O O O O Si O O O Si Si O O O Si O Si Si Si Si O O Si O O O O O O O Si Si O O Si Si O Si O O Hf O O O Hf O O Hf O Hf Hf Hf O O O Hf Hf Hf O O O O O O O O O O O Hf O Hf Hf O O O Hf Hf O Hf O Hf O O O O O Hf Hf O O O O O Hf O O O O Hf Hf O Hf O O O O O O O Hf Hf O O O O O Ti O Ti O Ga O O O Ga O O Ga O Ga Ti O Ti", "tags": "1111100110011010000000000111011101111111110010011001101101101011000000012121111111212112121212121221222211211111112122222122211122122111222212221111111111111111111111", "positions_angstrom": [[1.013, 8.452, 16.371], [6.795, 3.566, 11.311], [9.858, 10.064, 12.258], [3.112, 7.04, 11.124], [4.159, 0.227, 10.367], [8.188, 0.898, 6.826], [1.486, 5.811, 5.177], [4.045, 0.933, 11.833], [1.008, 5.759, 12.362], [5.612, 6.841, 7.174], [10.018, 4.666, 8.436], [8.96, 3.794, 10.259], [1.062, 1.481, 14.098], [2.063, 1.444, 7.797], [9.014, 9.038, 10.117], [3.98, 1.221, 5.848], [5.26, 0.381, 6.419], [0.76, 6.857, 7.492], [5.217, 0.581, 8.02], [10.128, 4.132, 5.93], [8.543, 2.496, 7.153], [6.962, 6.324, 7.972], [1.515, 7.2, 6.086], [6.756, 0.891, 6.014], [4.861, 9.972, 9.128], [1.549, 6.644, 11.113], [9.779, 2.442, 10.442], [8.52, 0.529, 12.07], [9.312, 0.175, 5.852], [2.474, 1.219, 11.983], [8.118, 5.925, 11.509], [2.278, 3.612, 13.12], [3.102, 7.544, 6.3], [4.571, 10.42, 12.986], [4.742, 2.383, 12.071], [6.377, 0.622, 18.74], [6.277, 9.37, 9.694], [0.658, 0.874, 15.531], [0.996, 10.281, 10.102], [0.083, 1.965, 9.119], [6.789, 5.4, 9.34], [5.797, 3.504, 12.567], [1.259, 4.335, 5.89], [4.125, 8.691, 8.435], [1.414, 5.729, 9.798], [7.865, 5.227, 7.107], [2.407, 1.551, 6.167], [0.935, 7.99, 17.95], [1.8, 5.097, 13.602], [0.943, 5.465, 8.314], [9.067, 4.085, 7.185], [7.768, 9.155, 9.108], [6.373, 3.13, 14.062], [0.387, 9.993, 7.716], [10.4, 9.342, 10.88], [8.53, 1.695, 13.17], [1.448, 0.438, 5.471], [8.697, 1.253, 10.648], [5.412, 5.122, 12.653], [7.754, 7.709, 8.405], [0.284, 2.582, 11.716], [8.077, 10.421, 8.171], [7.667, 4.702, 10.556], [1.492, 2.236, 12.729], [0.643, 8.482, 5.534], [5.111, 9.277, 6.095], [0.287, 9.986, 6.093], [4.492, 8.036, 6.978], [2.027, 2.975, 5.433], [0.948, 0.635, 8.717], [1.867, 4.512, 7.394], [5.605, 7.74, 12.712], [8.457, 9.722, 22.284], [7.538, 5.427, 14.579], [4.576, 9.715, 23.77], [8.578, 9.781, 20.184], [10.056, 0.929, 19.759], [2.089, 7.27, 16.021], [0.994, 4.957, 14.958], [7.242, 6.576, 13.113], [9.137, 3.202, 15.391], [4.785, 4.483, 19.654], [0.622, 0.96, 23.381], [10.076, 4.455, 19.628], [7.342, 0.973, 22.001], [3.884, 7.32, 17.879], [5.946, 6.219, 19.916], [5.874, 0.968, 23.395], [6.337, 4.579, 15.915], [3.214, 6.206, 22.29], [6.137, 8.554, 18.57], [1.767, 9.708, 23.809], [5.861, 2.744, 19.872], [4.576, 6.209, 23.772], [8.66, 4.454, 18.21], [1.769, 6.205, 23.809], [6.191, 4.434, 18.103], [7.022, 6.221, 23.823], [1.772, 2.706, 23.808], [3.354, 6.203, 20.109], [4.626, 4.465, 21.807], [0.624, 7.958, 23.386], [4.622, 0.963, 21.809], [0.624, 4.458, 23.385], [4.608, 7.856, 19.675], [6.852, 6.505, 16.769], [4.579, 2.717, 23.764], [4.567, 5.261, 15.728], [7.338, 2.6, 18.48], [10.216, 8.013, 19.683], [7.134, 10.2, 12.096], [2.262, 2.78, 18.248], [3.072, 6.169, 13.77], [2.19, 6.234, 18.199], [9.869, 0.972, 21.797], [3.5, 1.303, 18.003], [9.874, 7.967, 21.802], [4.627, 7.958, 21.812], [9.827, 9.722, 23.755], [5.873, 4.468, 23.397], [8.46, 6.221, 22.29], [0.828, 4.538, 17.712], [7.344, 7.97, 22.004], [7.022, 2.719, 23.817], [7.019, 9.719, 23.814], [6.886, 2.574, 16.502], [4.583, 1.041, 19.633], [3.811, 9.692, 20.113], [2.096, 0.958, 21.993], [9.828, 6.216, 23.763], [8.709, 2.721, 20.14], [8.458, 2.722, 22.286], [3.212, 9.709, 22.292], [0.626, 9.817, 19.75], [7.496, 6.161, 18.632], [7.03, 0.16, 14.665], [9.871, 4.47, 21.801], [2.1, 7.956, 22.0], [7.344, 4.475, 22.006], [2.096, 4.457, 21.995], [3.36, 2.761, 20.13], [9.83, 2.718, 23.757], [5.875, 7.965, 23.399], [3.212, 2.71, 22.287], [7.849, 8.328, 13.91], [1.014, 2.124, 16.578], [4.953, 8.31, 15.281], [10.069, 8.32, 15.651], [0.709, 2.607, 19.523], [8.612, 9.372, 15.214], [0.627, 7.953, 11.145], [7.703, 9.812, 18.52], [1.432, 10.018, 16.048], [3.78, 6.874, 15.409], [8.816, 6.109, 20.221], [9.553, 0.522, 15.43], [7.539, 9.282, 16.657], [6.014, 8.13, 16.723], [3.355, 4.466, 18.158], [8.799, 0.888, 18.164], [0.154, 3.846, 16.086], [0.775, 6.186, 19.693], [4.259, 6.551, 12.365], [6.109, 9.581, 13.46], [8.667, 7.94, 18.46], [7.887, 2.021, 14.84]]}, "structure_after_r2SCAN": {"cell_angstrom": [10.5, 10.5, 29.0], "elements": "Si O O O O Si O Si O O O O O O O O Si O O O O Si Si O Si Si Si Si O O O O O O O O O Si O O O Si Si O O O Si O Si Si Si Si O O Si O O O O O O O Si Si O O Si Si O Si O O Hf O O O Hf O O Hf O Hf Hf Hf O O O Hf Hf Hf O O O O O O O O O O O Hf O Hf Hf O O O Hf Hf O Hf O Hf O O O O O Hf Hf O O O O O Hf O O O O Hf Hf O Hf O O O O O O O Hf Hf O O O O O Ti O Ti O Ga O O O Ga O O Ga O Ga Ti O Ti", "tags": "1111100110011010000000000111011101111111110010011001101101101011000000012121111111212112121212121221222211211111112122222122211122122111222212221111111111111111111111", "positions_angstrom": [[0.589, 8.271, 16.688], [6.673, 3.578, 11.375], [9.901, 10.05, 12.246], [3.014, 6.942, 11.348], [4.086, 0.221, 10.343], [8.188, 0.898, 6.826], [1.486, 5.811, 5.177], [3.93, 0.886, 11.827], [0.878, 5.583, 12.357], [5.612, 6.841, 7.174], [10.018, 4.666, 8.436], [8.922, 3.8, 10.355], [0.861, 1.223, 14.246], [2.063, 1.444, 7.797], [9.018, 9.052, 10.11], [3.98, 1.221, 5.848], [5.26, 0.381, 6.419], [0.76, 6.857, 7.492], [5.217, 0.581, 8.02], [10.128, 4.132, 5.93], [8.543, 2.496, 7.153], [6.962, 6.324, 7.972], [1.515, 7.2, 6.086], [6.756, 0.891, 6.014], [4.861, 9.972, 9.128], [1.467, 6.547, 11.179], [9.701, 2.405, 10.53], [8.526, 0.46, 12.166], [9.312, 0.175, 5.852], [2.362, 1.073, 12.127], [7.949, 5.862, 11.718], [2.062, 3.423, 13.335], [3.102, 7.544, 6.3], [4.554, 10.38, 12.929], [4.57, 2.368, 12.028], [5.814, 0.423, 19.005], [6.277, 9.388, 9.713], [0.376, 0.68, 15.696], [1.024, 10.22, 10.077], [0.044, 1.916, 9.219], [6.829, 5.423, 9.375], [5.637, 3.442, 12.601], [1.259, 4.335, 5.89], [4.125, 8.691, 8.435], [1.43, 5.718, 9.799], [7.865, 5.227, 7.107], [2.407, 1.551, 6.167], [0.465, 7.841, 18.278], [1.517, 4.919, 13.691], [0.943, 5.465, 8.314], [9.067, 4.085, 7.185], [7.768, 9.157, 9.11], [6.172, 2.963, 14.088], [0.387, 9.993, 7.716], [10.418, 9.303, 10.871], [8.423, 1.532, 13.36], [1.448, 0.438, 5.471], [8.568, 1.267, 10.77], [5.218, 5.036, 12.811], [7.754, 7.709, 8.405], [0.16, 2.437, 11.851], [8.077, 10.421, 8.171], [7.602, 4.698, 10.648], [1.329, 2.029, 12.898], [0.643, 8.482, 5.534], [5.111, 9.277, 6.095], [0.287, 9.986, 6.093], [4.492, 8.036, 6.978], [2.027, 2.975, 5.433], [0.948, 0.635, 8.717], [1.867, 4.512, 7.394], [5.409, 7.651, 12.984], [7.875, 9.515, 22.591], [7.118, 5.328, 14.842], [3.994, 9.508, 24.077], [7.985, 9.602, 20.487], [9.468, 0.732, 20.063], [1.572, 7.004, 16.327], [0.565, 4.786, 14.962], [7.024, 6.447, 13.336], [8.756, 3.102, 15.599], [4.236, 4.277, 19.956], [0.04, 0.754, 23.688], [9.501, 4.245, 19.921], [6.76, 0.766, 22.308], [3.342, 7.078, 18.193], [5.379, 6.015, 20.232], [5.292, 0.761, 23.702], [5.946, 4.435, 16.186], [2.632, 5.999, 22.597], [5.616, 8.314, 18.849], [1.186, 9.501, 24.116], [5.299, 2.538, 20.135], [3.995, 6.003, 24.079], [8.12, 4.277, 18.509], [1.187, 5.998, 24.116], [5.663, 4.246, 18.403], [6.44, 6.015, 24.13], [1.19, 2.5, 24.115], [2.778, 6.01, 20.424], [4.045, 4.259, 22.114], [0.043, 7.752, 23.692], [4.041, 0.756, 22.116], [0.042, 4.251, 23.691], [4.052, 7.649, 19.96], [6.382, 6.32, 17.06], [3.998, 2.511, 24.071], [4.132, 4.977, 15.991], [6.786, 2.401, 18.722], [9.68, 7.815, 19.984], [7.192, 10.03, 12.178], [1.735, 2.583, 18.505], [2.758, 6.0, 14.001], [1.637, 6.018, 18.497], [9.288, 0.766, 22.104], [2.972, 1.107, 18.295], [9.292, 7.76, 22.109], [4.045, 7.751, 22.119], [9.245, 9.515, 24.062], [5.291, 4.261, 23.704], [7.878, 6.015, 22.597], [0.339, 4.369, 17.886], [6.763, 7.763, 22.311], [6.44, 2.512, 24.124], [6.437, 9.512, 24.121], [6.494, 2.447, 16.706], [4.026, 0.84, 19.928], [3.27, 9.487, 20.417], [1.514, 0.751, 22.3], [9.246, 6.009, 24.07], [8.128, 2.515, 20.43], [7.876, 2.516, 22.593], [2.631, 9.502, 22.598], [0.051, 9.632, 20.09], [6.935, 5.982, 18.954], [6.777, 0.056, 14.792], [9.289, 4.263, 22.108], [1.518, 7.75, 22.307], [6.762, 4.268, 22.313], [1.514, 4.251, 22.302], [2.783, 2.548, 20.434], [9.248, 2.511, 24.064], [5.293, 7.758, 23.706], [2.63, 2.503, 22.593], [7.619, 8.217, 14.149], [0.677, 1.972, 16.71], [4.405, 8.03, 15.613], [9.618, 8.184, 16.025], [0.125, 2.404, 19.726], [8.218, 9.271, 15.53], [0.566, 7.877, 11.178], [7.154, 9.619, 18.793], [1.083, 9.807, 16.295], [3.294, 6.59, 15.752], [8.243, 5.909, 20.53], [9.266, 0.363, 15.636], [7.016, 9.154, 16.904], [5.542, 7.954, 16.966], [2.825, 4.261, 18.465], [8.26, 0.677, 18.437], [-0.173, 3.709, 16.2], [0.192, 5.96, 19.964], [4.034, 6.465, 12.696], [6.046, 9.506, 13.441], [8.143, 7.764, 18.76], [7.578, 1.925, 14.934]]}, "run_times": ["melt and quench of 2 cells with the learned potential PET-MAD, 64 runs (166 atoms): 3,446 to 5,649 s each on 4 vCPUs (AMD EPYC).", "r²SCAN relaxation, 128 runs (166 atoms): 92 to 744 s each on 16 vCPUs (AMD EPYC, Intel Xeon).", "HSE06 single point, 4 runs (166 atoms): 446 to 1,304 s each on 16 vCPUs (AMD EPYC, Intel Xeon)."]}